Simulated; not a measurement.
{"material": "amorphous Hf₀.₈Nb₀.₂O₂.₁ on GaN", "family": "amorphous insulators on GaN and silicon carbide", "design": {"channel": "GaN", "host": "Hf", "guest": "Nb", "share": 0.2, "nitrogen": 0}, "what": "one periodic stack of amorphous Hf₀.₈Nb₀.₂O₂.₁ and GaN(0001), with two interfaces", "formula": "Ga120Hf24Nb6H18N120O72", "method": "Quenched from the melt with the learned potential PET-MAD, and partly relaxed in r²SCAN with the channel's inner planes held. The barriers use this stack's line-up, HSE06 edges for the channel, and dielectric-dependent PBE0 edges for the vibrating glass. The channel is two mirrored halves, whose backs are capped with hydrogen and face each other across a gap.", "check_against_measurements": {"summary": "Barriers for holes were compared with 18 photoemission values from three groups, mostly of simple oxides on GaN. A change of insulator within one group's values was 0.63 eV off, against 1.03 eV for predicting no change, but among the metal oxides alone it was hardly better than predicting no change. Barriers for electrons failed the same check (1.6 eV off, no better than no change), and oxynitrides, the interface's own dipole and the other properties are unchecked.", "properties": {"barrier for holes": {"bar": "missed, with an error in a change of 0.63 eV, where 0.5 was allowed and predicting no change gives 1.03", "least_change_taken_as_resolved": "0.65 eV"}}, "failed": {"barrier for electrons": "an error in a change of 1.63 eV, against a bar of 0.50 and 1.60 for predicting no change"}}, "known_limit": "Against 12 measured cases on GaN and SiC, ten of this method's conduction edges were within about 0.8 eV, as often high as low. MgO's was about 3 eV too low, and that of an oxide of Al and Ti 1.5 eV too high. So a change in the barrier for electrons between insulators was no better than predicting none.", "caveats": ["By our own rule, a cell is partly crystallised if its cations' strongest Bragg peak is over half a perfect crystal's. Glassy ones have 0.15 to 0.4 of it, and some lie between.", "The hybrid's gaps of these glasses can miss those of real films by about 2 eV either way. Silica's is 9.9 eV against a measured 8.9 (Afanas'ev and Stesmans, 2000), and MgO's barriers on GaN are 2.3 eV for holes and 0.1 for electrons, against a measured 1.2 and 2.8 (Supardan and colleagues, 2019)."], "against_photoemission": "This very pair wasn't compared. In the check's HfO₂ on GaN, the barrier for holes is 0.31 eV above the median of 2 series of measurements (whose values span 1.3 eV). This design may miss by another amount.", "quench_ps": 13.8, "partly_crystallised": false, "strongest_bragg_peak_of_the_cations": 0.292, "barriers_ev": {"electrons": 1.242, "holes": 1.158}, "r2scan_gap_at_one_k_point_ev": 2.371, "largest_force_left_ev_angstrom": 0.106, "structure_from_learned_potential": {"lattice_angstrom": [[9.567, 5.524, 0.0], [-9.567, 5.524, 0.0], [0.0, 0.0, 43.922]], "sites_fractional": [["Ga", 0.9987, 0.4974, 0.637], ["Ga", 0.17, 0.8306, 0.6376], ["Ga", 0.0029, 0.9969, 0.6375], ["Ga", 0.1673, 0.3293, 0.6366], ["Ga", 0.332, 0.6638, 0.6384], ["Ga", 0.3376, 0.1658, 0.6358], ["Ga", 0.4952, 0.4962, 0.6397], ["Ga", 0.6698, 0.8326, 0.6411], ["Ga", 0.5015, 0.9982, 0.6409], ["Ga", 0.6673, 0.3351, 0.6398], ["Ga", 0.8333, 0.6616, 0.6393], ["Ga", 0.829, 0.1579, 0.6377], ["N", 0.1666, 0.6635, 0.6235], ["N", 0.3378, 0.9967, 0.6232], ["N", 0.1674, 0.1635, 0.6231], ["N", 0.3321, 0.4987, 0.6238], ["N", 0.5031, 0.8319, 0.6255], ["N", 0.503, 0.3361, 0.6239], ["N", 0.6647, 0.6633, 0.6259], ["N", 0.8347, 0.9949, 0.6238], ["N", 0.6644, 0.1659, 0.6255], ["N", 0.8322, 0.4981, 0.6235], ["N", 0.0004, 0.8278, 0.6241], ["N", 0.9976, 0.327, 0.6237], ["Ga", 0.1668, 0.6663, 0.5793], ["Ga", 0.3345, 0.9992, 0.5793], ["Ga", 0.1664, 0.166, 0.579], ["Ga", 0.3337, 0.5003, 0.5795], ["Ga", 0.501, 0.8337, 0.5806], ["Ga", 0.5012, 0.3346, 0.5796], ["Ga", 0.6663, 0.6665, 0.5807], ["Ga", 0.8332, 0.9989, 0.5796], ["Ga", 0.6656, 0.1666, 0.5803], ["Ga", 0.8328, 0.4999, 0.5796], ["Ga", 0.9999, 0.8321, 0.5797], ["Ga", 0.9995, 0.3323, 0.5795], ["N", 0.0, 0.5, 0.5651], ["N", 0.1667, 0.8333, 0.5651], ["N", 0.0, 0.0, 0.5651], ["N", 0.1667, 0.3333, 0.5651], ["N", 0.3333, 0.6667, 0.5651], ["N", 0.3333, 0.1667, 0.5651], ["N", 0.5, 0.5, 0.5651], ["N", 0.6667, 0.8333, 0.5651], ["N", 0.5, 0.0, 0.5651], ["N", 0.6667, 0.3333, 0.5651], ["N", 0.8333, 0.6667, 0.5651], ["N", 0.8333, 0.1667, 0.5651], ["Ga", 0.0, 0.5, 0.5205], ["Ga", 0.1667, 0.8333, 0.5205], ["Ga", 0.0, 0.0, 0.5205], ["Ga", 0.1667, 0.3333, 0.5205], ["Ga", 0.3333, 0.6667, 0.5205], ["Ga", 0.3333, 0.1667, 0.5205], ["Ga", 0.5, 0.5, 0.5205], ["Ga", 0.6667, 0.8333, 0.5205], ["Ga", 0.5, 0.0, 0.5205], ["Ga", 0.6667, 0.3333, 0.5205], ["Ga", 0.8333, 0.6667, 0.5205], ["Ga", 0.8333, 0.1667, 0.5205], ["N", 0.1667, 0.6667, 0.506], ["N", 0.3333, 1.0, 0.506], ["N", 0.1667, 0.1667, 0.506], ["N", 0.3333, 0.5, 0.506], ["N", 0.5, 0.8333, 0.506], ["N", 0.5, 0.3333, 0.506], ["N", 0.6667, 0.6667, 0.506], ["N", 0.8333, 1.0, 0.506], ["N", 0.6667, 0.1667, 0.506], ["N", 0.8333, 0.5, 0.506], ["N", 0.0, 0.8333, 0.506], ["N", 1.0, 0.3333, 0.506], ["Ga", 0.1667, 0.6667, 0.4614], ["Ga", 0.3333, 1.0, 0.4614], ["Ga", 0.1667, 0.1667, 0.4614], ["Ga", 0.3333, 0.5, 0.4614], ["Ga", 0.5, 0.8333, 0.4614], ["Ga", 0.5, 0.3333, 0.4614], ["Ga", 0.6667, 0.6667, 0.4614], ["Ga", 0.8333, 1.0, 0.4614], ["Ga", 0.6667, 0.1667, 0.4614], ["Ga", 0.8333, 0.5, 0.4614], ["Ga", 0.0, 0.8333, 0.4614], ["Ga", 1.0, 0.3333, 0.4614], ["N", 0.0, 0.5, 0.4468], ["N", 0.1667, 0.8333, 0.4468], ["N", 0.0, 0.0, 0.4468], ["N", 0.1667, 0.3333, 0.4468], ["N", 0.3333, 0.6667, 0.4468], ["N", 0.3333, 0.1667, 0.4468], ["N", 0.5, 0.5, 0.4468], ["N", 0.6667, 0.8333, 0.4468], ["N", 0.5, 0.0, 0.4468], ["N", 0.6667, 0.3333, 0.4468], ["N", 0.8333, 0.6667, 0.4468], ["N", 0.8333, 0.1667, 0.4468], ["Ga", 0.0, 0.5, 0.4023], ["Ga", 0.1667, 0.8333, 0.4023], ["Ga", 0.0, 0.0, 0.4023], ["Ga", 0.1667, 0.3333, 0.4023], ["Ga", 0.3333, 0.6667, 0.4023], ["Ga", 0.3333, 0.1667, 0.4023], ["Ga", 0.5, 0.5, 0.4023], ["Ga", 0.6667, 0.8333, 0.4023], ["Ga", 0.5, 0.0, 0.4023], ["Ga", 0.6667, 0.3333, 0.4023], ["Ga", 0.8333, 0.6667, 0.4023], ["Ga", 0.8333, 0.1667, 0.4023], ["N", 0.1667, 0.6667, 0.3877], ["N", 0.3333, 1.0, 0.3877], ["N", 0.1667, 0.1667, 0.3877], ["N", 0.3333, 0.5, 0.3877], ["N", 0.5, 0.8333, 0.3877], ["N", 0.5, 0.3333, 0.3877], ["N", 0.6667, 0.6667, 0.3877], ["N", 0.8333, 1.0, 0.3877], ["N", 0.6667, 0.1667, 0.3877], ["N", 0.8333, 0.5, 0.3877], ["N", 0.0, 0.8333, 0.3877], ["N", 1.0, 0.3333, 0.3877], ["H", 0.3333, 1.0, 0.3645], ["H", 0.1667, 0.1667, 0.3645], ["H", 0.3333, 0.5, 0.3645], ["H", 0.5, 0.8333, 0.3645], ["H", 0.6667, 0.6667, 0.3645], ["H", 0.6667, 0.1667, 0.3645], ["H", 0.8333, 0.5, 0.3645], ["H", 0.0, 0.8333, 0.3645], ["H", 1.0, 0.3333, 0.3645], ["Ga", 0.0032, 0.4973, 0.0008], ["Ga", 0.1671, 0.8322, 0.0024], ["Ga", 0.0051, 0.9972, 0.9995], ["Ga", 0.1619, 0.3282, 0.9971], ["Ga", 0.335, 0.6669, 0.9999], ["Ga", 0.3342, 0.1684, 0.9993], ["Ga", 0.5043, 0.5017, 0.9978], ["Ga", 0.6686, 0.834, 0.9992], ["Ga", 0.5022, 0.0032, 0.0016], ["Ga", 0.6695, 0.3372, 0.0009], ["Ga", 0.8363, 0.6634, 0.0029], ["Ga", 0.8328, 0.165, 0.0003], ["N", 0.1704, 0.6658, 0.0155], ["N", 0.3337, 0.0021, 0.0149], ["N", 0.1688, 0.1685, 0.014], ["N", 0.3328, 0.4966, 0.0116], ["N", 0.5019, 0.8348, 0.0145], ["N", 0.4999, 0.3356, 0.0142], ["N", 0.6679, 0.6667, 0.0142], ["N", 0.8365, 0.9988, 0.0134], ["N", 0.6686, 0.1686, 0.0147], ["N", 0.8365, 0.4964, 0.0162], ["N", 0.001, 0.8312, 0.0159], ["N", 0.0004, 0.3294, 0.0145], ["Ga", 0.1672, 0.6663, 0.0595], ["Ga", 0.3334, 0.0008, 0.0593], ["Ga", 0.1672, 0.1674, 0.0585], ["Ga", 0.333, 0.4988, 0.0578], ["Ga", 0.5003, 0.8334, 0.059], ["Ga", 0.4997, 0.3339, 0.0587], ["Ga", 0.6662, 0.6664, 0.0589], ["Ga", 0.834, 0.9996, 0.0585], ["Ga", 0.6674, 0.1674, 0.0593], ["Ga", 0.8339, 0.4991, 0.0599], ["Ga", 0.0002, 0.8335, 0.0598], ["Ga", 0.0006, 0.3328, 0.0589], ["N", 0.0, 0.5, 0.0737], ["N", 0.1667, 0.8333, 0.0737], ["N", 0.0, 0.0, 0.0737], ["N", 0.1667, 0.3333, 0.0737], ["N", 0.3333, 0.6667, 0.0737], ["N", 0.3333, 0.1667, 0.0737], ["N", 0.5, 0.5, 0.0737], ["N", 0.6667, 0.8333, 0.0737], ["N", 0.5, 0.0, 0.0737], ["N", 0.6667, 0.3333, 0.0737], ["N", 0.8333, 0.6667, 0.0737], ["N", 0.8333, 0.1667, 0.0737], ["Ga", 0.0, 0.5, 0.1183], ["Ga", 0.1667, 0.8333, 0.1183], ["Ga", 0.0, 0.0, 0.1183], ["Ga", 0.1667, 0.3333, 0.1183], ["Ga", 0.3333, 0.6667, 0.1183], ["Ga", 0.3333, 0.1667, 0.1183], ["Ga", 0.5, 0.5, 0.1183], ["Ga", 0.6667, 0.8333, 0.1183], ["Ga", 0.5, 0.0, 0.1183], ["Ga", 0.6667, 0.3333, 0.1183], ["Ga", 0.8333, 0.6667, 0.1183], ["Ga", 0.8333, 0.1667, 0.1183], ["N", 0.1667, 0.6667, 0.1328], ["N", 0.3333, 1.0, 0.1328], ["N", 0.1667, 0.1667, 0.1328], ["N", 0.3333, 0.5, 0.1328], ["N", 0.5, 0.8333, 0.1328], ["N", 0.5, 0.3333, 0.1328], ["N", 0.6667, 0.6667, 0.1328], ["N", 0.8333, 1.0, 0.1328], ["N", 0.6667, 0.1667, 0.1328], ["N", 0.8333, 0.5, 0.1328], ["N", 0.0, 0.8333, 0.1328], ["N", 1.0, 0.3333, 0.1328], ["Ga", 0.1667, 0.6667, 0.1774], ["Ga", 0.3333, 1.0, 0.1774], ["Ga", 0.1667, 0.1667, 0.1774], ["Ga", 0.3333, 0.5, 0.1774], ["Ga", 0.5, 0.8333, 0.1774], ["Ga", 0.5, 0.3333, 0.1774], ["Ga", 0.6667, 0.6667, 0.1774], ["Ga", 0.8333, 1.0, 0.1774], ["Ga", 0.6667, 0.1667, 0.1774], ["Ga", 0.8333, 0.5, 0.1774], ["Ga", 0.0, 0.8333, 0.1774], ["Ga", 1.0, 0.3333, 0.1774], ["N", 0.0, 0.5, 0.192], ["N", 0.1667, 0.8333, 0.192], ["N", 0.0, 0.0, 0.192], ["N", 0.1667, 0.3333, 0.192], ["N", 0.3333, 0.6667, 0.192], ["N", 0.3333, 0.1667, 0.192], ["N", 0.5, 0.5, 0.192], ["N", 0.6667, 0.8333, 0.192], ["N", 0.5, 0.0, 0.192], ["N", 0.6667, 0.3333, 0.192], ["N", 0.8333, 0.6667, 0.192], ["N", 0.8333, 0.1667, 0.192], ["Ga", 0.0, 0.5, 0.2365], ["Ga", 0.1667, 0.8333, 0.2365], ["Ga", 0.0, 0.0, 0.2365], ["Ga", 0.1667, 0.3333, 0.2365], ["Ga", 0.3333, 0.6667, 0.2365], ["Ga", 0.3333, 0.1667, 0.2365], ["Ga", 0.5, 0.5, 0.2365], ["Ga", 0.6667, 0.8333, 0.2365], ["Ga", 0.5, 0.0, 0.2365], ["Ga", 0.6667, 0.3333, 0.2365], ["Ga", 0.8333, 0.6667, 0.2365], ["Ga", 0.8333, 0.1667, 0.2365], ["N", 0.1667, 0.6667, 0.2511], ["N", 0.3333, 1.0, 0.2511], ["N", 0.1667, 0.1667, 0.2511], ["N", 0.3333, 0.5, 0.2511], ["N", 0.5, 0.8333, 0.2511], ["N", 0.5, 0.3333, 0.2511], ["N", 0.6667, 0.6667, 0.2511], ["N", 0.8333, 1.0, 0.2511], ["N", 0.6667, 0.1667, 0.2511], ["N", 0.8333, 0.5, 0.2511], ["N", 0.0, 0.8333, 0.2511], ["N", 1.0, 0.3333, 0.2511], ["H", 0.3333, 1.0, 0.2743], ["H", 0.1667, 0.1667, 0.2743], ["H", 0.3333, 0.5, 0.2743], ["H", 0.5, 0.8333, 0.2743], ["H", 0.6667, 0.6667, 0.2743], ["H", 0.6667, 0.1667, 0.2743], ["H", 0.8333, 0.5, 0.2743], ["H", 0.0, 0.8333, 0.2743], ["H", 1.0, 0.3333, 0.2743], ["O", 0.4979, 0.8268, 0.7321], ["O", 0.8274, 0.1445, 0.6796], ["O", 0.2223, 0.5153, 0.7868], ["Hf", 0.1738, 0.0703, 0.926], ["Nb", 0.7355, 0.4936, 0.7137], ["Hf", 0.2039, 0.8591, 0.7696], ["O", 0.6191, 0.0616, 0.7616], ["O", 0.1689, 0.1952, 0.7797], ["O", 0.9532, 0.0568, 0.9116], ["O", 0.9596, 0.3508, 0.7919], ["O", 0.2516, 0.2424, 0.9018], ["O", 0.7081, 0.8528, 0.6826], ["O", 0.3917, 0.9426, 0.8533], ["O", 0.1733, 0.8123, 0.9603], ["O", 0.8282, 0.6602, 0.6821], ["O", 0.7972, 0.4813, 0.8489], ["Hf", 0.7097, 0.0454, 0.7235], ["Hf", 0.7672, 0.3357, 0.8826], ["O", 0.3618, 0.6899, 0.9569], ["O", 0.0891, 0.95, 0.8863], ["O", 0.8497, 0.476, 0.9147], ["Hf", 0.3375, 0.3928, 0.8739], ["O", 0.2966, 0.2539, 0.727], ["Hf", 0.574, 0.9799, 0.8716], ["O", 0.3156, 0.9586, 0.7299], ["Hf", 0.0378, 0.4977, 0.7612], ["Nb", 0.3151, 0.4209, 0.7119], ["O", 0.4502, 0.4799, 0.6814], ["Hf", 0.9852, 0.3247, 0.698], ["O", 0.6659, 0.6902, 0.906], ["Nb", 0.3595, 0.8224, 0.7062], ["O", 0.4641, 0.4246, 0.7935], ["O", 0.0732, 0.7283, 0.8447], ["O", 0.1823, 0.7279, 0.9055], ["Hf", 0.9897, 0.9925, 0.7738], ["O", 0.6297, 0.218, 0.8432], ["Nb", 0.9627, 0.217, 0.9292], ["O", 0.3862, 0.5523, 0.9002], ["O", 0.0366, 0.6599, 0.7826], ["Hf", 0.3977, 0.2593, 0.7682], ["O", 0.6327, 0.1384, 0.9012], ["O", 0.0258, 0.5034, 0.9598], ["Hf", 0.0127, 0.6438, 0.9356], ["O", 0.3289, 0.0106, 0.9123], ["O", 0.2244, 0.698, 0.7421], ["Hf", 0.7064, 0.5392, 0.9282], ["Hf", 0.85, 0.839, 0.7063], ["O", 0.0201, 0.9747, 0.6795], ["O", 0.8475, 0.7999, 0.8456], ["Hf", 0.5236, 0.0585, 0.7987], ["O", 0.8572, 0.2382, 0.7329], ["O", 0.5934, 0.3549, 0.9027], ["O", 0.8394, 0.9748, 0.7379], ["O", 0.5783, 0.4082, 0.7409], ["Hf", 0.8652, 0.8585, 0.8897], ["O", 0.6764, 0.3675, 0.6816], ["O", 0.3414, 0.1579, 0.6764], ["O", 0.0537, 0.9174, 0.7371], ["O", 0.737, 0.5455, 0.7988], ["O", 0.5325, 0.5345, 0.9541], ["O", 0.9252, 0.297, 0.8949], ["O", 0.3396, 0.0646, 0.7841], ["O", 0.8799, 0.494, 0.7339], ["Hf", 0.6227, 0.6013, 0.7718], ["Hf", 0.9274, 0.7061, 0.8164], ["O", 0.6485, 0.3471, 0.9594], ["O", 0.4935, 0.0189, 0.9591], ["O", 0.4876, 0.8357, 0.9061], ["Hf", 0.1084, 0.3129, 0.8043], ["O", 0.8491, 0.6381, 0.962], ["O", 0.6202, 0.9784, 0.8247], ["O", 0.5609, 0.7285, 0.7939], ["Hf", 0.3857, 0.6915, 0.7703], ["Hf", 0.5145, 0.1894, 0.9328], ["O", 0.161, 0.3264, 0.6792], ["O", 0.1895, 0.355, 0.8446], ["O", 0.5113, 0.9767, 0.6841], ["O", 0.9825, 0.4767, 0.6778], ["O", 0.6468, 0.8196, 0.9575], ["Nb", 0.5163, 0.683, 0.9305], ["O", 0.4295, 0.5555, 0.7429], ["O", 0.5732, 0.264, 0.7902], ["O", 0.3639, 0.8473, 0.79], ["Hf", 0.2041, 0.8631, 0.8727], ["O", 0.7262, 0.9205, 0.8683], ["O", 0.7394, 0.6671, 0.7332], ["Nb", 0.6247, 0.3813, 0.8261], ["O", 0.1215, 0.2955, 0.9544], ["O", 0.8959, 0.7124, 0.9084], ["Hf", 0.7449, 0.8926, 0.8215], ["O", 0.4942, 0.3935, 0.8507], ["O", 0.8155, 0.8014, 0.7877], ["Hf", 0.2052, 0.0128, 0.7013], ["O", 0.3246, 0.6718, 0.6808], ["O", 0.9159, 0.069, 0.8074], ["O", 0.1429, 0.4247, 0.7298], ["O", 0.0758, 0.8994, 0.7981], ["O", 0.346, 0.1756, 0.9564], ["Hf", 0.3475, 0.8485, 0.936], ["O", 0.2044, 0.8501, 0.6794], ["O", 0.8242, 0.1625, 0.9574], ["O", 0.0459, 0.9893, 0.9599]]}, "structure_after_r2scan": {"lattice_angstrom": [[9.567, 5.524, 0.0], [-9.567, 5.524, 0.0], [0.0, 0.0, 43.922]], "sites_fractional": [["Ga", 0.9988, 0.5008, 0.6371], ["Ga", 0.17, 0.8334, 0.6377], ["Ga", 0.003, 0.9997, 0.6374], ["Ga", 0.1677, 0.3324, 0.6369], ["Ga", 0.3324, 0.6666, 0.639], ["Ga", 0.338, 0.1689, 0.6363], ["Ga", 0.4957, 0.4994, 0.64], ["Ga", 0.6696, 0.8348, 0.641], ["Ga", 0.502, 0.0009, 0.641], ["Ga", 0.6675, 0.3384, 0.6401], ["Ga", 0.8333, 0.6648, 0.6395], ["Ga", 0.83, 0.1611, 0.6379], ["N", 0.1676, 0.6666, 0.6237], ["N", 0.3381, 0.9997, 0.6235], ["N", 0.1678, 0.1664, 0.6232], ["N", 0.3325, 0.5017, 0.6239], ["N", 0.5028, 0.8342, 0.6257], ["N", 0.5031, 0.3387, 0.6241], ["N", 0.6649, 0.6657, 0.6258], ["N", 0.8349, 0.9977, 0.6238], ["N", 0.6651, 0.1688, 0.6257], ["N", 0.8322, 0.5009, 0.6236], ["N", 0.0009, 0.8306, 0.6242], ["N", 0.9983, 0.3302, 0.6238], ["Ga", 0.1671, 0.6668, 0.5795], ["Ga", 0.3346, 0.9997, 0.5796], ["Ga", 0.1665, 0.1665, 0.5791], ["Ga", 0.3338, 0.5007, 0.5796], ["Ga", 0.5008, 0.8338, 0.5806], ["Ga", 0.5012, 0.335, 0.5798], ["Ga", 0.6663, 0.6667, 0.5807], ["Ga", 0.8333, 0.9993, 0.5797], ["Ga", 0.6657, 0.167, 0.5804], ["Ga", 0.8326, 0.5002, 0.5796], ["Ga", 0.9999, 0.8323, 0.5797], ["Ga", 0.9996, 0.3327, 0.5796], ["N", 0.0, 0.5, 0.5651], ["N", 0.1667, 0.8333, 0.5651], ["N", 0.0, 0.0, 0.5651], ["N", 0.1667, 0.3333, 0.5651], ["N", 0.3333, 0.6667, 0.5651], ["N", 0.3333, 0.1667, 0.5651], ["N", 0.5, 0.5, 0.5651], ["N", 0.6667, 0.8333, 0.5651], ["N", 0.5, 0.0, 0.5651], ["N", 0.6667, 0.3333, 0.5651], ["N", 0.8333, 0.6667, 0.5651], ["N", 0.8333, 0.1667, 0.5651], ["Ga", 0.0, 0.5, 0.5205], ["Ga", 0.1667, 0.8333, 0.5205], ["Ga", 0.0, 0.0, 0.5205], ["Ga", 0.1667, 0.3333, 0.5205], ["Ga", 0.3333, 0.6667, 0.5205], ["Ga", 0.3333, 0.1667, 0.5205], ["Ga", 0.5, 0.5, 0.5205], ["Ga", 0.6667, 0.8333, 0.5205], ["Ga", 0.5, 0.0, 0.5205], ["Ga", 0.6667, 0.3333, 0.5205], ["Ga", 0.8333, 0.6667, 0.5205], ["Ga", 0.8333, 0.1667, 0.5205], ["N", 0.1667, 0.6667, 0.506], ["N", 0.3333, 1.0, 0.506], ["N", 0.1667, 0.1667, 0.506], ["N", 0.3333, 0.5, 0.506], ["N", 0.5, 0.8333, 0.506], ["N", 0.5, 0.3333, 0.506], ["N", 0.6667, 0.6667, 0.506], ["N", 0.8333, 1.0, 0.506], ["N", 0.6667, 0.1667, 0.506], ["N", 0.8333, 0.5, 0.506], ["N", 0.0, 0.8333, 0.506], ["N", 1.0, 0.3333, 0.506], ["Ga", 0.1667, 0.6667, 0.4614], ["Ga", 0.3333, 1.0, 0.4614], ["Ga", 0.1667, 0.1667, 0.4614], ["Ga", 0.3333, 0.5, 0.4614], ["Ga", 0.5, 0.8333, 0.4614], ["Ga", 0.5, 0.3333, 0.4614], ["Ga", 0.6667, 0.6667, 0.4614], ["Ga", 0.8333, 1.0, 0.4614], ["Ga", 0.6667, 0.1667, 0.4614], ["Ga", 0.8333, 0.5, 0.4614], ["Ga", 0.0, 0.8333, 0.4614], ["Ga", 1.0, 0.3333, 0.4614], ["N", 0.0, 0.5, 0.4468], ["N", 0.1667, 0.8333, 0.4468], ["N", 0.0, 0.0, 0.4468], ["N", 0.1667, 0.3333, 0.4468], ["N", 0.3333, 0.6667, 0.4468], ["N", 0.3333, 0.1667, 0.4468], ["N", 0.5, 0.5, 0.4468], ["N", 0.6667, 0.8333, 0.4468], ["N", 0.5, 0.0, 0.4468], ["N", 0.6667, 0.3333, 0.4468], ["N", 0.8333, 0.6667, 0.4468], ["N", 0.8333, 0.1667, 0.4468], ["Ga", 0.0, 0.5, 0.4023], ["Ga", 0.1667, 0.8333, 0.4023], ["Ga", 0.0, 0.0, 0.4023], ["Ga", 0.1667, 0.3333, 0.4023], ["Ga", 0.3333, 0.6667, 0.4023], ["Ga", 0.3333, 0.1667, 0.4023], ["Ga", 0.5, 0.5, 0.4023], ["Ga", 0.6667, 0.8333, 0.4023], ["Ga", 0.5, 0.0, 0.4023], ["Ga", 0.6667, 0.3333, 0.4023], ["Ga", 0.8333, 0.6667, 0.4023], ["Ga", 0.8333, 0.1667, 0.4023], ["N", 0.1667, 0.6667, 0.3877], ["N", 0.3333, 1.0, 0.3877], ["N", 0.1667, 0.1667, 0.3877], ["N", 0.3333, 0.5, 0.3877], ["N", 0.5, 0.8333, 0.3877], ["N", 0.5, 0.3333, 0.3877], ["N", 0.6667, 0.6667, 0.3877], ["N", 0.8333, 1.0, 0.3877], ["N", 0.6667, 0.1667, 0.3877], ["N", 0.8333, 0.5, 0.3877], ["N", 0.0, 0.8333, 0.3877], ["N", 1.0, 0.3333, 0.3877], ["H", 0.3333, 1.0, 0.3645], ["H", 0.1667, 0.1667, 0.3645], ["H", 0.3333, 0.5, 0.3645], ["H", 0.5, 0.8333, 0.3645], ["H", 0.6667, 0.6667, 0.3645], ["H", 0.6667, 0.1667, 0.3645], ["H", 0.8333, 0.5, 0.3645], ["H", 0.0, 0.8333, 0.3645], ["H", 1.0, 0.3333, 0.3645], ["Ga", 0.0009, 0.4983, 0.0005], ["Ga", 0.1644, 0.8325, 0.0026], ["Ga", 0.0024, 0.9975, 0.9995], ["Ga", 0.1592, 0.3285, 0.997], ["Ga", 0.3329, 0.6686, 1.0], ["Ga", 0.3317, 0.1699, 0.9993], ["Ga", 0.5023, 0.5033, 0.9975], ["Ga", 0.6664, 0.8351, 0.9993], ["Ga", 0.4996, 0.0041, 0.0013], ["Ga", 0.6668, 0.3378, 0.0007], ["Ga", 0.8337, 0.6641, 0.0029], ["Ga", 0.8307, 0.1664, 0.0004], ["N", 0.1681, 0.6659, 0.0156], ["N", 0.3315, 0.0032, 0.0149], ["N", 0.1662, 0.169, 0.0141], ["N", 0.3307, 0.4977, 0.0115], ["N", 0.5, 0.8363, 0.0146], ["N", 0.4979, 0.3371, 0.0143], ["N", 0.6659, 0.6677, 0.0143], ["N", 0.8345, 0.0001, 0.0135], ["N", 0.6662, 0.1693, 0.0147], ["N", 0.8345, 0.4971, 0.0161], ["N", 0.9986, 0.8315, 0.0161], ["N", 0.9986, 0.3307, 0.0145], ["Ga", 0.1669, 0.6662, 0.0595], ["Ga", 0.3332, 0.001, 0.0592], ["Ga", 0.1668, 0.1675, 0.0585], ["Ga", 0.3327, 0.4988, 0.0577], ["Ga", 0.5001, 0.8337, 0.059], ["Ga", 0.4994, 0.3341, 0.0587], ["Ga", 0.666, 0.6666, 0.0588], ["Ga", 0.8337, 0.9998, 0.0584], ["Ga", 0.667, 0.1674, 0.0592], ["Ga", 0.8337, 0.4991, 0.0597], ["Ga", 0.9999, 0.8335, 0.0598], ["Ga", 0.0004, 0.333, 0.0588], ["N", 0.0, 0.5, 0.0737], ["N", 0.1667, 0.8333, 0.0737], ["N", 0.0, 0.0, 0.0737], ["N", 0.1667, 0.3333, 0.0737], ["N", 0.3333, 0.6667, 0.0737], ["N", 0.3333, 0.1667, 0.0737], ["N", 0.5, 0.5, 0.0737], ["N", 0.6667, 0.8333, 0.0737], ["N", 0.5, 0.0, 0.0737], ["N", 0.6667, 0.3333, 0.0737], ["N", 0.8333, 0.6667, 0.0737], ["N", 0.8333, 0.1667, 0.0737], ["Ga", 0.0, 0.5, 0.1183], ["Ga", 0.1667, 0.8333, 0.1183], ["Ga", 0.0, 0.0, 0.1183], ["Ga", 0.1667, 0.3333, 0.1183], ["Ga", 0.3333, 0.6667, 0.1183], ["Ga", 0.3333, 0.1667, 0.1183], ["Ga", 0.5, 0.5, 0.1183], ["Ga", 0.6667, 0.8333, 0.1183], ["Ga", 0.5, 0.0, 0.1183], ["Ga", 0.6667, 0.3333, 0.1183], ["Ga", 0.8333, 0.6667, 0.1183], ["Ga", 0.8333, 0.1667, 0.1183], ["N", 0.1667, 0.6667, 0.1328], ["N", 0.3333, 1.0, 0.1328], ["N", 0.1667, 0.1667, 0.1328], ["N", 0.3333, 0.5, 0.1328], ["N", 0.5, 0.8333, 0.1328], ["N", 0.5, 0.3333, 0.1328], ["N", 0.6667, 0.6667, 0.1328], ["N", 0.8333, 1.0, 0.1328], ["N", 0.6667, 0.1667, 0.1328], ["N", 0.8333, 0.5, 0.1328], ["N", 0.0, 0.8333, 0.1328], ["N", 1.0, 0.3333, 0.1328], ["Ga", 0.1667, 0.6667, 0.1774], ["Ga", 0.3333, 1.0, 0.1774], ["Ga", 0.1667, 0.1667, 0.1774], ["Ga", 0.3333, 0.5, 0.1774], ["Ga", 0.5, 0.8333, 0.1774], ["Ga", 0.5, 0.3333, 0.1774], ["Ga", 0.6667, 0.6667, 0.1774], ["Ga", 0.8333, 1.0, 0.1774], ["Ga", 0.6667, 0.1667, 0.1774], ["Ga", 0.8333, 0.5, 0.1774], ["Ga", 0.0, 0.8333, 0.1774], ["Ga", 1.0, 0.3333, 0.1774], ["N", 0.0, 0.5, 0.192], ["N", 0.1667, 0.8333, 0.192], ["N", 0.0, 0.0, 0.192], ["N", 0.1667, 0.3333, 0.192], ["N", 0.3333, 0.6667, 0.192], ["N", 0.3333, 0.1667, 0.192], ["N", 0.5, 0.5, 0.192], ["N", 0.6667, 0.8333, 0.192], ["N", 0.5, 0.0, 0.192], ["N", 0.6667, 0.3333, 0.192], ["N", 0.8333, 0.6667, 0.192], ["N", 0.8333, 0.1667, 0.192], ["Ga", 0.0, 0.5, 0.2365], ["Ga", 0.1667, 0.8333, 0.2365], ["Ga", 0.0, 0.0, 0.2365], ["Ga", 0.1667, 0.3333, 0.2365], ["Ga", 0.3333, 0.6667, 0.2365], ["Ga", 0.3333, 0.1667, 0.2365], ["Ga", 0.5, 0.5, 0.2365], ["Ga", 0.6667, 0.8333, 0.2365], ["Ga", 0.5, 0.0, 0.2365], ["Ga", 0.6667, 0.3333, 0.2365], ["Ga", 0.8333, 0.6667, 0.2365], ["Ga", 0.8333, 0.1667, 0.2365], ["N", 0.1667, 0.6667, 0.2511], ["N", 0.3333, 1.0, 0.2511], ["N", 0.1667, 0.1667, 0.2511], ["N", 0.3333, 0.5, 0.2511], ["N", 0.5, 0.8333, 0.2511], ["N", 0.5, 0.3333, 0.2511], ["N", 0.6667, 0.6667, 0.2511], ["N", 0.8333, 1.0, 0.2511], ["N", 0.6667, 0.1667, 0.2511], ["N", 0.8333, 0.5, 0.2511], ["N", 0.0, 0.8333, 0.2511], ["N", 1.0, 0.3333, 0.2511], ["H", 0.3333, 1.0, 0.2743], ["H", 0.1667, 0.1667, 0.2743], ["H", 0.3333, 0.5, 0.2743], ["H", 0.5, 0.8333, 0.2743], ["H", 0.6667, 0.6667, 0.2743], ["H", 0.6667, 0.1667, 0.2743], ["H", 0.8333, 0.5, 0.2743], ["H", 0.0, 0.8333, 0.2743], ["H", 1.0, 0.3333, 0.2743], ["O", 0.4976, 0.8371, 0.7327], ["O", 0.8294, 0.152, 0.6799], ["O", 0.2199, 0.5278, 0.7872], ["Hf", 0.1657, 0.077, 0.9261], ["Nb", 0.7338, 0.5038, 0.7133], ["Hf", 0.2032, 0.8743, 0.7693], ["O", 0.6208, 0.0743, 0.7616], ["O", 0.1672, 0.2096, 0.78], ["O", 0.9435, 0.0598, 0.9127], ["O", 0.9558, 0.3666, 0.7921], ["O", 0.2393, 0.2485, 0.9016], ["O", 0.7056, 0.8566, 0.6824], ["O", 0.3815, 0.9414, 0.8554], ["O", 0.1671, 0.8085, 0.961], ["O", 0.8272, 0.6687, 0.6821], ["O", 0.7831, 0.4859, 0.8497], ["Hf", 0.7117, 0.0586, 0.7235], ["Hf", 0.7564, 0.3398, 0.8823], ["O", 0.3573, 0.6954, 0.9573], ["O", 0.0807, 0.9559, 0.8867], ["O", 0.8411, 0.4791, 0.9146], ["Hf", 0.3258, 0.3991, 0.8739], ["O", 0.2974, 0.2715, 0.7272], ["Hf", 0.5665, 0.9835, 0.8714], ["O", 0.3183, 0.9695, 0.7297], ["Hf", 0.0366, 0.5108, 0.7611], ["Nb", 0.3171, 0.4371, 0.7117], ["O", 0.454, 0.4918, 0.6817], ["Hf", 0.9865, 0.3341, 0.6979], ["O", 0.6594, 0.697, 0.9057], ["Nb", 0.359, 0.8291, 0.7066], ["O", 0.4668, 0.437, 0.7945], ["O", 0.0624, 0.7322, 0.845], ["O", 0.1743, 0.7314, 0.9055], ["Hf", 0.9902, 0.0076, 0.774], ["O", 0.6169, 0.225, 0.8426], ["Nb", 0.9562, 0.2227, 0.9292], ["O", 0.3781, 0.5549, 0.9017], ["O", 0.0365, 0.6746, 0.7822], ["Hf", 0.3966, 0.2741, 0.768], ["O", 0.6221, 0.1413, 0.9008], ["O", 0.0179, 0.5028, 0.9593], ["Hf", 0.0044, 0.6446, 0.9353], ["O", 0.3178, 0.0133, 0.9132], ["O", 0.2255, 0.7108, 0.7421], ["Hf", 0.6994, 0.5445, 0.9278], ["Hf", 0.8485, 0.8484, 0.7061], ["O", 0.0193, 0.9805, 0.6795], ["O", 0.8448, 0.8114, 0.8451], ["Hf", 0.5245, 0.0737, 0.7982], ["O", 0.859, 0.2495, 0.7331], ["O", 0.5849, 0.3589, 0.9033], ["O", 0.8396, 0.9856, 0.7375], ["O", 0.5779, 0.4225, 0.7409], ["Hf", 0.8585, 0.8642, 0.8894], ["O", 0.6753, 0.3752, 0.6817], ["O", 0.34, 0.1655, 0.6769], ["O", 0.0589, 0.9322, 0.7379], ["O", 0.7347, 0.5599, 0.7994], ["O", 0.5291, 0.5396, 0.9544], ["O", 0.9137, 0.299, 0.8951], ["O", 0.3386, 0.0791, 0.7835], ["O", 0.8776, 0.504, 0.7337], ["Hf", 0.6232, 0.6154, 0.7718], ["Hf", 0.9259, 0.7205, 0.8154], ["O", 0.6417, 0.3452, 0.9596], ["O", 0.4852, 0.021, 0.9591], ["O", 0.4835, 0.8398, 0.9067], ["Hf", 0.1016, 0.324, 0.8043], ["O", 0.8423, 0.6375, 0.9621], ["O", 0.6166, 0.9902, 0.825], ["O", 0.5578, 0.7388, 0.7949], ["Hf", 0.3844, 0.7042, 0.7712], ["Hf", 0.506, 0.1922, 0.9326], ["O", 0.1618, 0.336, 0.6793], ["O", 0.1782, 0.3649, 0.8449], ["O", 0.5102, 0.9837, 0.6842], ["O", 0.9828, 0.4854, 0.6779], ["O", 0.6433, 0.823, 0.9579], ["Nb", 0.5118, 0.6905, 0.9303], ["O", 0.4287, 0.568, 0.7436], ["O", 0.5725, 0.2779, 0.7895], ["O", 0.363, 0.8617, 0.7901], ["Hf", 0.1926, 0.8657, 0.873], ["O", 0.7202, 0.9267, 0.8683], ["O", 0.7439, 0.6794, 0.7337], ["Nb", 0.6144, 0.3918, 0.8259], ["O", 0.115, 0.2925, 0.9548], ["O", 0.8883, 0.7174, 0.9088], ["Hf", 0.7422, 0.9051, 0.8214], ["O", 0.4821, 0.397, 0.8516], ["O", 0.8141, 0.8166, 0.7873], ["Hf", 0.2044, 0.0175, 0.7012], ["O", 0.3245, 0.6761, 0.6815], ["O", 0.9138, 0.0826, 0.8075], ["O", 0.1433, 0.4384, 0.7296], ["O", 0.0758, 0.9147, 0.7986], ["O", 0.339, 0.1811, 0.9567], ["Hf", 0.3394, 0.8509, 0.9357], ["O", 0.2025, 0.8542, 0.6796], ["O", 0.8191, 0.1661, 0.9578], ["O", 0.0401, 0.9857, 0.9601]]}, "definitions": "The barrier for holes is the channel's valence edge less the insulator's, and that for electrons is the insulator's conduction edge less the channel's. By our own rule, the glass's valence edge passes over one filled level for every 20 anions, which in oxides usually puts it 0.2 to 0.7 eV under the highest, and with nitrogen can put it further. Its conduction edge passes over up to as many empty levels that are spread over fewer than ten atoms.", "run_times": ["r²SCAN and HSE06 on the channel's crystal (4 atoms): 11 s on 16 vCPUs (Intel Xeon).", "melt, quench and vibrations of the glass with PET-MAD, 6 runs (93 atoms): 2,270 to 2,633 s each on 4 vCPUs (AMD EPYC).", "r²SCAN relaxation of the glass in the DFT code, 6 runs (93 atoms): 191 to 855 s each on 16 vCPUs (AMD EPYC, Intel Xeon).", "levels of the glass in the DFT code, once with HSE06 and twice with dielectric-dependent PBE0, 6 runs (93 atoms): 351 to 581 s each on 16 vCPUs (AMD EPYC).", "melt and quench of the insulator on the channel with PET-MAD, 10 runs (270 atoms): 647 to 4,005 s each on 16 vCPUs (AMD EPYC, Intel Xeon).", "r²SCAN relaxation of the stack in the DFT code, 10 runs (360 atoms): 388 to 1,574 s each on 16 vCPUs (AMD EPYC, Intel Xeon)."]}